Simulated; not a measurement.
{"what": "Modifying a surface, as before an etch: added H, on Ge(111), with one H on each top Ge atom", "coverage": "2 H atoms in the cell, which is 1.6 per nm², or 2/9 for each (1×1) cell of the unreconstructed face", "series": "The coverage changes, through 2, 4, 6, 8 and 12 in the cell.", "method": "Plane-wave PAW DFT in our DFT code, with a smooth cutoff centred on 570 eV, a Γ-centred 3×3 mesh, a dipole correction, and Gaussian smearing of 0.02 eV, extrapolated to zero. Slabs and gases were relaxed in r²SCAN+rVV10. RPBE, rev-vdW-DF2 and HSE06 are single points on the r²SCAN+rVV10 structures and lattice, and of those only rev-vdW-DF2 has dispersion. The cell keeps the untreated lattice, so a modified layer can be strained. Energies have no zero-point, thermal or spin–orbit terms, and none is a barrier. Each slab's energy had a search for lower electronic states, spin-polarised ones included (a lighter one in HSE06). Each gas is the lowest of a few shapes, in each functional's own lowest spin, which needn't be the measured ground state.", "starting_surface": "Ge₅₄H₁₈, over 124.7 Å². The slab was cut from the bulk crystal, with 3 bilayers and an H-capped back. The lowest bilayer and its H are held.", "search": "Basin hopping with short anneals, on the learned potentials PET-MAD-XS and PET-MAD-S (1.6), which have no spin, tried 4,080 structures, with the added atoms on the surface, in its bonds and beneath it. The lowest structures on like materials were also tried here, first on a learned potential. The surface's own atoms could move, but none was added or lost. A structure didn't count if a molecule had come off (but for a hydride that hydrogen bonds hold), if two like added atoms had bonded, if one lay among the held atoms, or if it stood over 6 Å above the starting top. DFT calculated 4 of them and relaxed 3, with PET-MAD-S choosing the optimiser's steps. The lowest in this cell needn't be the real surface's form, nor one that it can reach.", "known_errors": "This kind's check against measurements passed for structures, and missed for energies and levels. In r²SCAN+rVV10, 25 bond lengths of adatoms on metals, Si and Ge were off by a mean 1.3% (0.03 Å), and the commonest site was right in all 30 layers, though for I on Ni(100) the lowest structure was a rebuilt one, and not the measured overlayer. It overbound H, O, Cl and I on metals by a mean 12% of the bond to the free atom (0.41 eV in 14 cases, against a mark of 8%), and by 28% in the four with a halogen. On those 14, rev-vdW-DF2 erred by 12% and RPBE by 5%. They take the lowest calculated coverage, which can be below the measured one. In r²SCAN+rVV10, eight changes of a work function, ionisation energy or electron affinity were off by a mean 38% (0.51 eV, against a mark of 25%), and 11 of 12 measured signs were right. The largest error was 87% (2.6 eV), for O on diamond, where the search found a rebuilt layer that the real surface needn't have. No binding energy was checked on a semiconductor. Against nine measured enthalpies of reactions among main-group gases, the bare electronic energies were off by a mean 2% (0.16 eV) in r²SCAN+rVV10, 8% in RPBE, 5% in rev-vdW-DF2 and 2% in HSE06. Against four of tungsten's fluorides, which also lack spin–orbit coupling, r²SCAN+rVV10 overbound by a mean 7% (0.9 eV). Removal energies haven't been checked against measurements, and aren't etch rates. They can jump by several eV between coverages, with how well the hole heals. Of about 1,600 whose remaining atoms another calculation also reached, a fifth were over 10% lower with the rest in its lowest known form. RPBE's removal energies can be far below the others'. In one test each on Si, TiN and HfO₂, relaxing the slabs in RPBE at its own volume raised them by 1, 5 and 19% (up to 0.65 eV), which closed under a fifth of that difference. A second search, twice as hard and from another seed, ended over 0.05 eV a cell above or below the first in 3 of 78 plain overlayers, and in 33 of 76 rebuilt layers. Those 33 differed by a median 3% of the mean reaction energy (0.04 eV), and four by over 10%. On the same structures and one k-point, VASP differed from our DFT code by a mean 0.7% in both 173 reaction energies (0.01 eV) and 100 removal energies (0.03 eV). Lower structures can still have been missed. A rebuilt layer's shift of levels depends on the structure that its search ended in, which all the methods share. In 76 such layers a second search moved it by a mean 22% (0.24 eV) in r²SCAN+rVV10, and by up to 2 eV, with a change of sign. It moved 78 plain overlayers' shifts by a mean 4%, and seven of those by 0.05 to 0.5 eV.", "lowest_structure_in_r²SCAN+rVV10": "Back bonds broken in the cell: 1. Added atoms that lie beneath a neighbour: 0. Atoms other than H, N, O, S and halogens that lie over 1.2 Å from the starting places that they best match: 1 Ge (up to 1.5 Å).", "reaction_energies_eV (negative is downhill)": [{"reaction": "1/2 H₂(g) → H(surface)", "mean_from_the_starting_surface": {"r²SCAN+rVV10": 0.39, "RPBE": 0.43, "rev-vdW-DF2": 0.39, "HSE06": 0.4}, "methods_on_its_sign": "they agree"}, {"reaction": "H(g) → H(surface)", "mean_from_the_starting_surface": {"r²SCAN+rVV10": -1.94, "RPBE": -1.86, "rev-vdW-DF2": -2.03, "HSE06": -1.87}, "methods_on_its_sign": "they agree"}], "taking_off_an_atom": {"about": "The energy to take one atom of the surface into the gas, alone or with ligands from within 5 Å. PET-MAD-S ranked up to 12 unlike atoms that have enough within that reach, mostly with only their own and the nearest others, and DFT relaxed what the easiest of those left behind. That had no further search, so each value is an upper bound on its reaction's energy in this cell. A lone atom was taken from a modified site. Bonds and moves are net changes, since a like atom can drop into the hole. Only these products were tried.", "from_this_surface": [{"leaves_as": "GeH(g)", "its_unpaired_electrons_in_r²SCAN+rVV10": 1, "energy_eV": {"r²SCAN+rVV10": 5.61, "RPBE": 4.12, "rev-vdW-DF2": 4.69, "HSE06": 5.47}, "methods_on_the_sign": "they agree", "bonds_cut": {"Ge–Ge": 3}, "its_ligands": "It had 1 of its 1 ligand already.", "atoms_tried": 7, "largest_move_of_the_rest_Å": 0.21, "doubts": ["Some of these results are doubtful; see the notes after them."], "with_the_rest_in_its_lowest_known_form": {"about": "Another calculation reached a lower structure of the remaining atoms, by taking GeH₃ off the surface with added H (4 in the cell). Getting there from this one may take several hops, which weren't calculated.", "energy_eV": {"r²SCAN+rVV10": 4.04, "RPBE": 3.2, "rev-vdW-DF2": 3.6, "HSE06": 3.87}, "doubts": ["Some of these results are doubtful; see the notes after them."], "notes_on_the_results": {"doubts": ["It has little or no gap in r²SCAN+rVV10, and the mesh was chosen for a slab with one."]}}, "notes_on_the_results": {"doubts": ["It has little or no gap in r²SCAN+rVV10, and the mesh was chosen for a slab with one."]}}, {"leaves_as": "GeH₂(g)", "its_unpaired_electrons_in_r²SCAN+rVV10": 0, "energy_eV": {"r²SCAN+rVV10": 3.66, "RPBE": 2.51, "rev-vdW-DF2": 2.93, "HSE06": 3.52}, "methods_on_the_sign": "they agree", "bonds_cut": {"Ge–Ge": 3, "Ge–H": 1}, "net_bonds_gained_by_the_rest": {"Ge–Ge": 1}, "its_ligands": "It had 1 of its 2 ligands, and took 1 from other atoms.", "atoms_tried": 7, "largest_move_of_the_rest_Å": 2.79, "doubts": ["Some of these results are doubtful; see the notes after them."], "notes_on_the_results": {"doubts": ["It has little or no gap in r²SCAN+rVV10, and the mesh was chosen for a slab with one."]}}, {"leaves_as": "GeH₄(g)", "its_unpaired_electrons_in_r²SCAN+rVV10": 0, "energy_eV": {"r²SCAN+rVV10": 2.7, "RPBE": 1.41, "rev-vdW-DF2": 1.87, "HSE06": 2.64}, "methods_on_the_sign": "they agree", "bonds_cut": {"Ge–Ge": 3, "Ge–H": 3}, "net_bonds_gained_by_the_rest": {"Ge–Ge": 1}, "its_ligands": "It had 1 of its 4 ligands, and took 3 from other atoms.", "atoms_tried": 6, "largest_move_of_the_rest_Å": 1.42, "doubts": ["Some of these results are doubtful; see the notes after them."], "notes_on_the_results": {"doubts": ["It has little or no gap in r²SCAN+rVV10, and the mesh was chosen for a slab with one."]}}], "from_the_starting_surface": [{"leaves_as": "GeH(g)", "its_unpaired_electrons_in_r²SCAN+rVV10": 1, "energy_eV": {"r²SCAN+rVV10": 5.63, "RPBE": 4.2, "rev-vdW-DF2": 4.74, "HSE06": 5.51}, "methods_on_the_sign": "they agree", "bonds_cut": {"Ge–Ge": 3}, "its_ligands": "It had 1 of its 1 ligand already.", "atoms_tried": 2, "largest_move_of_the_rest_Å": 0.19, "doubts": ["Some of these results are doubtful; see the notes after them."], "notes_on_the_results": {"doubts": ["It has little or no gap in r²SCAN+rVV10, and the mesh was chosen for a slab with one."]}}]}, "the_modified_layer": {"about": "All in r²SCAN+rVV10, as means over each group. For the surface's own atoms, two numbers are the values before and after the modification. Bonds are judged by distance. A back bond joins two of the starting surface's atoms, other than H and terminal groups, and counts as broken once it's 25% longer or another atom has gone into it. ICOHP (more negative for a stronger covalent bond, and not a bond energy) and the bond order ICOBI come from our DFT code's own, still provisional projection, and compare only between bonds of the same elements. Bader's charges are left out where their basins are in doubt. Löwdin's depend on the projection, and show only trends.", "added_atoms": [{"atoms": "2 H, bonded to 1 Ge", "height_over_those_Å": 1.54, "Bader_charge_e": -0.33, "Löwdin_charge_e": -0.04, "H–Ge": {"length_Å": 1.545, "ICOHP_eV": -6.01, "ICOBI": 0.9}}], "lowest_and_highest_added_atom_over_the_starting_top_Å": [-3.32, 0.69], "mean_distance_to_the_nearest_like_added_atom_Å": {"H": 4.01}, "the_surface's_atoms": [{"atoms": "2 Ge, bonded to 1 H of the added atoms", "rise_Å": 0.69, "Bader_charge_e": [0.0, 0.31], "change_of_Löwdin_charge_e": 0.07, "back_bonds_an_atom": {"before": 4.0, "kept": 3.0, "broken": 1.0}, "kept_back_bonds": {"to": "Ge", "length_Å": [2.444, 2.452], "ICOHP_eV": [-5.27, -5.27], "ICOBI": [0.897, 0.903]}}], "broken_back_bonds_in_the_cell": 1}, "levels_eV": {"about": "The edges are the highest filled and lowest empty levels on the mesh, from the vacuum over the top face. The whole slab's are often states of its untreated back, so the upper half's take only levels with a third or more of their weight above about the starting slab's middle, and can jump by 1 eV or more as a level crosses that share. They are a thin slab's, which may be surface states, and aren't the bulk's ionisation energy or electron affinity.", "edges": {"r²SCAN+rVV10": {"before": {"whole_slab": [-4.54, -3.73], "upper_half": [-4.54, -3.73]}, "after": {"whole_slab": [-4.69, -3.83], "upper_half": [-4.69, -3.83]}}, "HSE06": {"before": {"whole_slab": [-4.7, -3.52], "upper_half": [-4.7, -3.52]}, "after": {"whole_slab": [-4.86, -3.62], "upper_half": [-4.86, -3.62]}}}, "rise_of_the_vacuum_level_over_the_held_atoms'_potential": {"r²SCAN+rVV10": 0.12, "RPBE": 0.12, "rev-vdW-DF2": 0.11, "HSE06": 0.12}}, "other_structures": {"others_that_r²SCAN+rVV10_relaxed_to_within_0.01_to_0.2_eV_a_cell": 0}, "structure": {"about": "Relaxed in r²SCAN+rVV10, in Cartesian Å, and without its 27 deepest atoms.", "cell": [[12.0, 0.0, 0.0], [-6.0, 10.392, 0.0], [0.0, 0.0, 30.0]], "added": ["H 2.00 8.09 13.07", "H 2.00 8.09 9.06"], "others": ["H -0.62 6.57 12.47", "H 4.62 6.57 12.47", "H 8.00 0.72 12.47", "H 0.00 0.00 12.36", "H 2.00 3.46 12.36", "H 4.00 0.00 12.36", "H -4.00 6.95 12.35", "H 5.99 3.46 12.35", "H -1.99 3.46 12.35", "Ge 2.00 8.08 11.52", "Ge -0.10 6.87 11.05", "Ge 4.10 6.87 11.05", "Ge 8.00 0.12 11.05", "Ge 0.00 0.00 10.82", "Ge 2.00 3.46 10.82", "Ge 4.00 0.00 10.82", "Ge -4.00 6.94 10.80", "Ge 5.99 3.46 10.80", "Ge -1.99 3.46 10.80", "Ge 8.00 4.62 10.05", "Ge 3.98 4.64 10.05", "Ge 5.98 8.09 10.05", "Ge 0.01 4.64 10.05", "Ge 9.99 1.13 10.04", "Ge -1.98 8.09 10.04", "Ge 6.01 1.13 10.04", "Ge 2.00 1.16 10.04", "Ge 8.00 4.62 7.61", "Ge 4.00 4.63 7.61", "Ge 0.00 4.63 7.61", "Ge 5.99 8.08 7.61", "Ge -1.99 8.08 7.61", "Ge 9.99 1.15 7.61", "Ge 6.01 1.15 7.61", "Ge 2.00 1.16 7.61", "Ge 2.00 8.08 7.51", "Ge -4.00 9.24 6.80", "Ge 0.00 2.31 6.80", "Ge 4.00 2.31 6.80", "Ge 6.00 5.77 6.79", "Ge -2.00 5.77 6.79", "Ge 8.00 2.31 6.79", "Ge 2.00 5.76 6.78", "Ge 4.01 9.25 6.78", "Ge -0.01 9.24 6.78"]}, "run_times": ["r²SCAN+rVV10 relaxation of the starting surface in our DFT code, with other functionals' single points (72 atoms): 608 s on 16 vCPUs (AMD EPYC).", "r²SCAN+rVV10 relaxations of a gas in our DFT code, with other functionals' single points, 5 runs (1 to 5 atoms): 29 to 582 s each on 8 vCPUs (AMD EPYC, Intel Xeon).", "relaxations with the treatment undone, on the learned potential PET-MAD-S (1.6): 30 s on 16 vCPUs (AMD EPYC 9755).", "r²SCAN+rVV10 relaxations of the surfaces that products leave behind, in our DFT code, with other functionals' single points, 3 runs (70 to 72 atoms): 2,717 to 18,781 s each on 16 vCPUs (AMD EPYC, Intel Xeon).", "HSE06 single points in our DFT code, from r²SCAN+rVV10's states (70 atoms): 98 s on one H200.", "a look for atoms to remove, on the learned potential PET-MAD-S (1.6): 20 s on 16 vCPUs (Intel Xeon).", "basin hopping on the learned potentials PET-MAD-XS and PET-MAD-S (1.6), 2 runs (74 atoms): 671 to 727 s each on 16 vCPUs (AMD EPYC).", "r²SCAN+rVV10 relaxations of a coverage's candidates in our DFT code, with other functionals' single points (74 atoms): 1,370 s on 16 vCPUs (Intel Xeon).", "relaxations with a learned potential, and not DFT (74 atoms): 1 s on one shared H100.", "HSE06 single points in our DFT code, from r²SCAN+rVV10's states, 2 runs (69 to 72 atoms): 62 to 201 s each on one H100."]}